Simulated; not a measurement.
{"formula": "Ba5Mg4Zn4", "space_group": "I4/m", "property": "orbital make-up of the electronic states", "method": {"name": "r²SCAN, with Löwdin's projections of the states", "program": "our DFT code", "known_error": "In our tests on 61 crystals, our DFT code and VASP agreed within 0.05 eV on a centre and 1 point on a share nine times in ten, but another choice of orbitals often changes a share by 10 to 60% of itself, and typically moves a centre by 0.1 eV, or by 0.3 for an early metal's d and 0.7 for a metal's p."}, "notes": ["Our DFT code projects the states on free atoms' orbitals, made orthogonal by Löwdin's method, and our own script averages over energy, so counts and shares are approximate.", "A shell's centre is the mean energy of the middle 80% of its filled states, over all its element's atoms, and its marks are the means around their 10% and 90% points. Its count includes its share of the bonds, so a formally empty shell has one too.", "In our tests against measurement (in arXiv:1505.05245 and arXiv:2007.11150), r²SCAN put the d states of Zn and Cd 1.6 to 3.2 eV too high.", "Energies are from the Fermi level, and states are counted down to −17 eV. A shell may have gaps between its marks, so its centre is a mean and needn't be a level. Weight in a distant band can pull a mark far out, and the centre too.", "Densities of states are of both spins, and are converged to about 5%, except beside narrow peaks and in dips. Those at the Fermi level are averaged over about 0.1 eV, so beside a steep edge they take in its tail.", "The rest of the states lies in shells that aren't named, such as most elements' outer s, or in no orbital, as between the atoms. Most metals' empty p shells aren't projected on, so their neighbours' counts and shares take in part of that weight.", "The empty d shell of Ba is projected on for the shares, and not for the counts.", "The d shell of Ba is wide enough to take in part of the neighbours' states, so its weight at the Fermi level can be too high.", "These states are calculated without spin–orbit coupling, which would split Ba 5p."], "values": {"filled_shells": {"Ba 5p": {"electrons_per_atom": 6.0, "centre_eV": -14.31, "lower_mark_eV": -14.7, "upper_mark_eV": -14.1}, "Zn 3d": {"electrons_per_atom": 10.0, "centre_eV": -7.23, "lower_mark_eV": -7.3, "upper_mark_eV": -7.2}}, "states_at_the_fermi_level_per_eV_per_atom": 0.77, "mean_states_per_eV_per_atom_in_ranges_from_the_fermi_level": {"−1.5 to 0 eV": 0.59, "−0.3 to 0 eV": 0.83, "0 to 0.3 eV": 0.89, "0 to 1.5 eV": 0.85}, "shares_at_the_fermi_level_percent": {"Ba 5d": 61, "the rest": 39}, "states_at_the_fermi_level_per_eV_per_atom_of_its_element": {"Ba 5d": 1.21, "Zn 3d": 0.004}}, "structure": {"cell": {"a": 13.129, "c": 4.903}, "sites": [["Ba", "2a", 0, 0, 0], ["Ba", "8h", 0.2898, 0.3666, 0], ["Mg", "8h", 0.098, 0.5649, 0], ["Zn", "8h", 0.0484, 0.2781, 0]], "relaxed_in": "r²SCAN", "starting_structure": "a calculated one from the Alexandria database"}, "ground_state": {"method": "r²SCAN", "program": "our DFT code", "energy_above_hull_meV_per_atom": 30, "magnetic_order": "none"}, "notes_on_the_results": {"notes": ["Within 1.5 eV of the Fermi level the density of states, per eV and atom and averaged over about 0.1 eV, is highest (1.00) at +1.45 eV. Within 1.5 eV of the Fermi level it is lowest (0.32) at −1.30 eV."]}, "run_times": {"this_property": ["Our DFT code, r²SCAN single point with density of states, 2 runs (13 atoms, 8×8×8 k-mesh, 14×14×14 k-mesh for the density of states): 65 to 97 s each on 16 vCPUs (AMD EPYC).", "Of these, the runs added for the analysis of the shells (methods run: r²SCAN) used 26 vCPU-minutes.", "Of these, the runs added for the analysis of the Fermi level (methods run: r²SCAN) used 17 vCPU-minutes.", "A calculation may also rest on runs that weren't added for it."]}}